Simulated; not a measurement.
{"formula": "CsSnI3", "space_group": "Pnma", "property": "an insulator's band gap by Slater's half-occupation idea, a semilocal stand-in for GW", "method": {"name": "the DFT-1/2 method, starting from the crystal as relaxed in r²SCAN+rVV10", "program": "VASP 6.6.1; Quantum ESPRESSO 7.5 for the free atoms' tabulated potentials", "run_in": "PBEsol-1/2", "in_general": "Ferreira, Marques and Teles's method (2008) adds to PBEsol the change in an atom's potential on losing half an electron, cut off to give the widest gap. It is self-consistent, without spin–orbit coupling. Quantum ESPRESSO's atomic code gives that change in the potential, and VASP the levels. Our own scripts trim the change, add it to the PAW data, choose the shells and radii, and find the band edges.", "caveats": ["Its base functional and its rule for d shells were kept here partly because the alternatives overshot measured gaps further, and this crystal may have been among those compared.", "Two forms have this group. This is the black perovskite, and the yellow form is calculated apart."]}, "structure": {"cell": {"a": 8.816, "b": 12.326, "c": 8.381}, "sites": [["Cs", "4c", 0.07, 0.25, 0.526], ["Sn", "4a", 0, 0, 0], ["I", "4c", 0.0018, 0.25, 0.0623], ["I", "8d", 0.1992, 0.5311, 0.3055]], "relaxed_in": "r²SCAN+rVV10", "starting_structure": "a calculated one from the Materials Project"}, "values": {"band_gap_in_PBEsol-1/2_in_eV": 1.81, "excess_of_the_least_direct_gap_over_the_band_gap_in_PBEsol-1/2_in_eV": 0}, "notes_on_the_results": {"notes": ["Band gap in PBEsol-1/2, by VASP, on the structure that r²SCAN+rVV10 gave: 1.81 eV, direct, at Γ.", "In plain PBEsol, the valence top's projection on the atoms' orbitals is 55% I p and 45% Sn s. Half an electron was taken from each of I 5p and Sn 5s.", "The radii were scanned on a coarser k-mesh, where plain PBEsol gives a gap of 0.63 eV. Each shell was scanned with the other kept shells corrected. With I 5p's potential cut off at 1.69, 1.98 and 2.31 Å, the gap is 1.68, 1.81 and 1.66 eV, against 0.88 without it, so 1.96 Å was taken, at the peak of a curve through those. With Sn 5s's potential cut off at 1.01, 1.18 and 1.38 Å, the gap is 1.76, 1.80 and 1.74 eV, against 1.53 without it, so 1.17 Å was taken, at the peak of a curve through those.", "With the correction, the projection is 54% I p and 46% Sn s at the valence top, and 81% Sn p at the conduction bottom.", "Band gap in r²SCAN+rVV10 itself, by our DFT code in the ground state: 0.81 eV, direct, at Γ."]}, "run_times": {"this_calculation": ["VASP, PBEsol-1/2 ground state and band-edge search, with the coarser runs that choose the correction (20 atoms, 24 k-points): 26 min on 16 vCPUs (Intel Xeon)."]}}